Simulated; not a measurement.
{"film": "amorphous In–Ga–Zn oxide (In:Ga:Zn = 1:3:6)", "defect": "an oxygen vacancy", "method": "Plane-wave PAW DFT in VASP 6.6.1, with the potentials In_d, Ga_d_GW, Zn, O and H, at 450 eV, in a periodic amorphous cell of about 72 metal atoms, made self-consistent at the one k-point (¼, ¼, ¼). Each run begins with a rough one in PBEsol, which in a charged cell gives a BRMIX warning, as it starts from neutral atoms. Every run is a single point at a structure that r²SCAN relaxed in our DFT code, in a cell that a learned potential had quenched. A defect's structure is a minimum from a search about one site. It needn't be the lowest there, nor its charge the stable one. The cell has one defect for about 100 O, and a uniform background cancels any charge. Its O are matched to the perfect film's by the least movement, which also names any vacant site, and a distance from the defect is from the nearest of that site and its H. r²SCAN and LAK are meta-GGAs, and HSE06 is a screened hybrid. A hyperfine coupling, as ESR or ENDOR sees it, is between the cell's one unpaired electron and a nucleus, with the atoms at rest, scalar relativity and no spin–orbit coupling. It has an isotropic (Fermi contact) part and a dipolar one, and its principal values include both. The core's polarisation is included for O, and left out for the metals. The nuclear g-factors are 5.586 for ¹H, −0.758 for ¹⁷O, 1.231 for ¹¹⁵In, 1.344 for ⁶⁹Ga and 0.350 for ⁶⁷Zn, from PySCF's table. An atom's spin is that within its own sphere, so the atoms' spins add up to less than one, and H's small sphere holds only about 37% of a neutral H atom's. The spread is the share of the atoms over which the spin lies, by the participation ratio of their spins' sizes. The pattern's standard deviation is that in field of all the ESR lines together, resolved splittings included, from the couplings of all the cell's In, Ga and H, taken as those isotopes, over all directions, at a g of 2 and in a much greater field. It isn't one line's width, and where one nucleus gives most of it, ESR may see separate lines. In, Ga and Zn count as bonded to O within 2.65, 2.35 and 2.5 Å, and to H within 2.45, 2.2 and 2.25, and H to O within 1.3.", "film's_making": "The film is modelled by 8 cubic, periodic and stoichiometric cells of 154 atoms, with no surface and no hydrogen of their own. A learned potential cooled each from a melt, at 10 K/ps from 1,900 to 700 K, at no pressure. r²SCAN relaxed the cells to zero pressure, though a cube keeps a shear stress of about 1 GPa, and aged them: it put a vacancy (neutral, and +2) or a proton at each O, or a hydride beside each metal atom, relaxed, undid that and relaxed again, and kept any form that was over 0.04 eV lower with no O–O or metal–metal bond. A wider search can still find lower ones. A sputtered or ALD film isn't made so, and its structure may differ.", "known_errors": "Such a form is almost never the stable one, and many sites have none. Of about 2,100, 99% lay over the mean of the two neighbouring charges in HSE06, and a neutral H atom by 1.7 to 3.2 eV. In eight small radicals in r²SCAN, each element's largest principal values were on average within 3% of those of PySCF with all electrons. In another, whose spin lies in a p orbital of O, r²SCAN's isotropic part there was 50% too large, and HSE06's 4%. At a Zn with spin in its d shell, the core's term that is left out can exceed the isotropic coupling. In six defects' cells in r²SCAN, four k-points moved the largest isotropic coupling by at most 3%, though in three the gap closed, so a larger cell, which wasn't tried, might not hold the electron so. LAK's and HSE06's values are at r²SCAN's structure, and would differ at their own. No second code has repeated a film.", "lab_check": "Against the largest principal values at ten nuclei, of interstitial Zn in ZnSe, H in CaF₂, muonium in MgO and the radicals ZnH, GaO and InO, HSE06's median miss was 5%, with eight within 30%, which passes our bars of 15% and three quarters. r²SCAN's was 5%, and LAK's 6%. But the only Ga and In among them, in GaO and InO, were 46 and 68% too small in HSE06, 30 and 44% in r²SCAN, and 10 and 12% in LAK. We found no measured coupling of a vacancy, or in a film.", "series": "Hyperfine couplings: oxygen vacancies in amorphous In–Ga–Zn oxide (In:Ga:Zn = 1:3:6)", "cell": {"name": "cell 6, site 73, from a later search", "atoms_with_no_defect": "In7 Ga21 Zn42 O84", "side_Å": 12.43, "film's_density_g/cm³": 5.44}, "charge": "+1", "metals_about_the_vacant_site_in_the_perfect_film": "Ga2Zn2", "atoms_within_4_Å_of_the_defect_or_described_below,_by_their_numbers_in_this_cell,_xyz_in_Å": "the vacant site: 0.00 0.00 0.00; Ga 16: 1.76 -0.05 -0.55; Zn 58: -0.62 -0.30 1.75; O 105: -1.73 -1.26 0.30; Ga 15: -1.46 -1.18 -1.44; O 97: -1.10 0.48 -2.08; Zn 42: -0.83 2.01 -1.03; O 116: 1.15 -0.07 2.60; O 82: 2.34 -1.79 -0.27; O 114: 0.00 -2.16 -2.13; O 142: 2.85 1.17 0.28; O 138: 2.20 0.35 -2.39; O 84: -2.33 0.54 2.31; O 139: -1.76 2.79 0.48; O 146: 1.07 2.87 -1.37; O 112: -0.72 -2.01 2.76; Ga 26: 1.28 -3.07 -1.09; Zn 49: 0.98 -0.84 -3.33; Ga 19: 2.26 2.90 0.09; Zn 50: 2.99 0.56 2.14; Zn 53: -2.09 -2.74 1.50; Zn 59: 1.23 -2.03 3.10; Zn 54: 3.83 -2.15 1.09; Zn 47: -1.89 0.01 -3.84", "electrons": "one more than O²⁻, OH⁻, H⁻ and H₂ need", "energy_over_the_mean_of_the_two_neighbouring_charges'_forms_in_HSE06_in_dft,_which_is_positive_if_this_form_is_never_the_stable_one_eV": 0.7, "spin's_spread": {"r²SCAN": 0.037, "LAK": 0.037, "HSE06": 0.032}, "atom_with_the_most_spin_in_its_sphere": {"r²SCAN": "Ga 16", "LAK": "Ga 16", "HSE06": "Ga 16"}, "nuclei,_which_are_any_H_and_the_atoms_with_the_most_spin_or_contact_density": [{"nucleus": "⁶⁹Ga of atom 16", "neighbours": "O at 1.84, 1.85 and 1.93 Å; nearest metal Zn at 2.99 Å", "from_the_defect_Å": 1.85, "in_the_perfect_film": "O at 1.82, 1.83, 1.87 and 1.90 Å; nearest metal Ga at 3.05 Å", "moved_from_there_Å": 0.06, "spin_in_s,_p_and_d": {"r²SCAN": "0.128 0.114 0.004", "LAK": "0.134 0.114 0.003", "HSE06": "0.133 0.116 0.007"}, "isotropic_coupling_MHz": {"r²SCAN": 2504, "LAK": 2655, "HSE06": 2562}, "principal_values_MHz": {"r²SCAN": [2430, 2432, 2649], "LAK": [2576, 2577, 2811], "HSE06": [2486, 2487, 2714]}}, {"nucleus": "¹⁷O of atom 142", "neighbours_(and_how_many_O_each_metal_has)": "Ga at 1.84 Å (3 O), Ga at 1.84 Å (4 O), Zn at 1.97 Å (4 O)", "from_the_defect_Å": 3.09, "in_the_perfect_film": "Ga at 1.82 Å (4 O), Ga at 1.84 Å (4 O), Zn at 1.97 Å (4 O)", "moved_from_there_Å": 0.1, "spin_in_s,_p_and_d": {"r²SCAN": "0.004 0.068 0.000", "LAK": "0.004 0.071 0.000", "HSE06": "0.004 0.067 0.000"}, "isotropic_coupling_MHz": {"r²SCAN": -35.3, "LAK": -37.9, "HSE06": -35.0}, "principal_values_MHz": {"r²SCAN": [-21.1, -21.3, -63.5], "LAK": [-24.1, -24.4, -65.2], "HSE06": [-20.7, -21.1, -63.1]}}, {"nucleus": "¹⁷O of atom 82", "neighbours_(and_how_many_O_each_metal_has)": "Ga at 1.85 Å (3 O), Ga at 1.85 Å (4 O), Zn at 2.05 Å (4 O)", "from_the_defect_Å": 2.96, "in_the_perfect_film": "Ga at 1.83 Å (4 O), Ga at 1.86 Å (4 O), Zn at 2.07 Å (4 O)", "moved_from_there_Å": 0.04, "spin_in_s,_p_and_d": {"r²SCAN": "0.006 0.057 0.000", "LAK": "0.006 0.061 0.000", "HSE06": "0.006 0.056 0.000"}, "isotropic_coupling_MHz": {"r²SCAN": -54.9, "LAK": -56.3, "HSE06": -54.1}, "principal_values_MHz": {"r²SCAN": [-42.8, -43.4, -78.4], "LAK": [-44.5, -44.9, -79.7], "HSE06": [-41.8, -42.6, -77.8]}}, {"nucleus": "⁶⁷Zn of atom 58", "neighbours": "O at 1.98, 1.98, 1.99 and 2.06 Å; nearest metal Zn at 2.86 Å", "from_the_defect_Å": 1.88, "in_the_perfect_film": "O at 1.96, 1.96, 1.98 and 1.99 Å; nearest metal Zn at 2.86 Å", "moved_from_there_Å": 0.28, "spin_in_s,_p_and_d": {"r²SCAN": "0.002 0.004 0.008", "LAK": "0.000 0.003 0.010", "HSE06": "0.003 0.005 0.007"}, "isotropic_coupling_MHz": {"r²SCAN": 8.6, "LAK": 2.3, "HSE06": 10.8}, "principal_values_MHz": {"r²SCAN": [5.8, 8.4, 11.5], "LAK": [-0.7, 2.1, 5.4], "HSE06": [8.2, 10.4, 13.9]}}, {"nucleus": "⁶⁷Zn of atom 47", "neighbours": "O at 1.90, 1.92, 1.99 and 2.08 Å; nearest metal Ga at 2.72 Å", "from_the_defect_Å": 4.28, "in_the_perfect_film": "O at 1.94, 1.95, 1.95 and 1.95 Å; nearest metal Ga at 2.96 Å", "moved_from_there_Å": 0.18, "spin_in_s,_p_and_d": {"r²SCAN": "0.002 0.002 0.002", "LAK": "0.001 0.002 0.002", "HSE06": "0.001 0.002 0.001"}, "isotropic_coupling_MHz": {"r²SCAN": 6.7, "LAK": 6.1, "HSE06": 6.3}, "principal_values_MHz": {"r²SCAN": [6.0, 6.3, 7.9], "LAK": [5.4, 5.7, 7.3], "HSE06": [5.8, 6.0, 7.3]}}, {"nucleus": "⁶⁷Zn of atom 54", "neighbours": "O at 1.95, 1.97, 1.99 and 2.05 Å; nearest metal Zn at 3.03 Å", "from_the_defect_Å": 4.53, "in_the_perfect_film": "O at 1.96, 1.97, 1.99 and 2.07 Å; nearest metal Zn at 3.09 Å", "moved_from_there_Å": 0.08, "spin_in_s,_p_and_d": {"r²SCAN": "0.002 0.001 0.002", "LAK": "0.001 0.001 0.002", "HSE06": "0.002 0.001 0.001"}, "isotropic_coupling_MHz": {"r²SCAN": 7.8, "LAK": 6.4, "HSE06": 6.9}, "principal_values_MHz": {"r²SCAN": [7.1, 7.6, 8.7], "LAK": [5.7, 6.2, 7.3], "HSE06": [6.3, 6.6, 7.7]}}], "ESR_pattern's_standard_deviation_mT": {"whole": {"r²SCAN": 100.1, "LAK": 106.1, "HSE06": 102.5}, "without_the_nucleus_that_adds_most": {"r²SCAN": 2.9, "LAK": 2.1, "HSE06": 2.6}}, "run_times": ["r²SCAN single point with spin, and hyperfine couplings, in VASP (153 atoms): 1,764 s on 16 vCPUs (AMD EPYC).", "LAK single point with spin, and hyperfine couplings, in VASP (153 atoms): 1,974 s on 16 vCPUs (Intel Xeon).", "HSE06 single point with spin, and hyperfine couplings, in VASP (153 atoms): 3,194 s on 32 vCPUs (AMD EPYC)."]}